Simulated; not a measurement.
{"formula": "SrWON2", "space_group": "Pca2_1", "property": "phonon spectrum", "method": {"name": "harmonic phonons by finite displacements in r²SCAN", "program": "The DFT code for the forces and phonopy 4.13 for the dynamical matrices, with our own scripts for the force constants, their interpolation and the sums", "known_error": "In our tests of r²SCAN on insulators without moments, the highest optical frequency at Γ, without any longitudinal shift, was typically 1.3% from the measured one (91 crystals) and the entropy at 298 K 1.2% (62), with nine in ten within about 6 and 4%, but one soft polar mode was 30% too low. Those tests had phonopy's usual interpolation, and not this one, which hasn't been tested against measurement. It's least sure for the softest sound waves, which it can make too stiff or too soft, and so for the displacements, above all in layers, chains or molecules."}, "notes": ["The force constants are from frozen waves at 8 distinct wavevectors, on a superlattice that is at least 11 Å across.", "The LO–TO splitting is from Born charges and ε∞ found by perturbation theory with r²SCAN.", "The sums over the modes are given whether or not the crystal survives to each temperature, and leave out anharmonicity and thermal expansion.", "An instability between the calculated wavevectors could be missed, as could a weak one to a uniform strain.", "The Debye temperature is that of a Debye spectrum with the same mean frequency, and can lie far from the usual one, which rests on the sound waves.", "Wavevectors q are in the reciprocal axes of the conventional cell.", "The values leave out spin–orbit coupling.", "The remaining notes are on the crystal's structure and ground state.", "The gap in r²SCAN is typically 20 to 30% too narrow, by our tests."], "structure": {"cell": {"a": 5.558, "b": 5.577, "c": 8.393}, "sites": [["Sr", "4a", 0.2424, 0.2456, 0], ["W", "4a", 0.2363, 0.7381, 0.2396], ["O", "4a", 0.0441, 0.032, 0.2762], ["N", "4a", 0.0088, 0.4811, 0.7685], ["N", "4a", 0.2477, 0.7599, 0.0267]], "relaxed_in": "r²SCAN", "starting_structure": "a calculated one from the Open Quantum Materials Database"}, "values": {"has_imaginary_modes": false, "highest_frequency_cm-1": 1046, "optical_frequencies_at_gamma_cm-1": [73, 86, 88, 94, 95, 114, 114, 115, 117, 124, 127, 131, 139, 145, 152, 155, 156, 167, 170, 179, 182, 214, 225, 237, 260, 260, 266, 271, 282, 311, 328, 335, 342, 356, 371, 374, 395, 400, 423, 433, 461, 473, 488, 495, 506, 533, 560, 565, 586, 733, 772, 793, 826, 830, 990, 1007, 1039], "frequencies_at_zone_boundary_cm-1": {"q = (0, 0, 1/2)": [62, 62, 63, 63, 89, 89, 108, 108, 117, 117, 124, 124, 126, 126, 138, 138, 143, 143, 162, 162, 177, 177, 190, 190, 191, 191, 259, 259, 266, 266, 282, 282, 300, 300, 336, 336, 353, 353, 377, 377, 449, 449, 466, 466, 486, 486, 492, 492, 551, 551, 577, 577, 760, 760, 821, 821, 970, 970, 1024, 1024], "q = (1/2, 1/2, 0)": [71, 71, 96, 96, 103, 103, 111, 111, 116, 116, 117, 117, 120, 120, 125, 125, 155, 155, 167, 167, 179, 179, 203, 203, 228, 228, 291, 291, 315, 315, 320, 320, 368, 368, 371, 371, 380, 380, 393, 393, 419, 419, 437, 437, 476, 476, 518, 518, 530, 530, 568, 568, 788, 788, 824, 824, 955, 955, 1008, 1008], "q = (0, 1/2, 0)": [72, 86, 96, 97, 99, 102, 114, 114, 115, 117, 127, 132, 132, 133, 133, 152, 152, 165, 170, 172, 177, 189, 199, 202, 224, 225, 235, 238, 259, 274, 297, 300, 320, 326, 347, 354, 358, 402, 405, 415, 419, 435, 457, 459, 470, 493, 505, 506, 556, 567, 626, 711, 747, 769, 803, 824, 830, 976, 1030, 1046], "q = (0, 1/2, 1/2)": [78, 78, 87, 87, 90, 90, 110, 110, 119, 119, 121, 121, 131, 131, 148, 148, 165, 165, 177, 177, 186, 186, 190, 190, 225, 225, 258, 258, 264, 264, 286, 286, 305, 305, 318, 318, 384, 384, 432, 432, 432, 432, 451, 451, 494, 494, 501, 501, 561, 561, 648, 648, 758, 758, 829, 829, 932, 932, 1037, 1037], "q = (1/2, 0, 1/2)": [79, 79, 79, 79, 102, 102, 102, 102, 118, 118, 118, 118, 141, 141, 141, 141, 167, 167, 167, 167, 193, 193, 193, 193, 241, 241, 241, 241, 279, 279, 279, 279, 316, 316, 316, 316, 403, 403, 403, 403, 451, 451, 451, 451, 480, 480, 480, 480, 574, 574, 574, 574, 823, 823, 823, 823, 990, 990, 990, 990], "q = (1/2, 0, 0)": [79, 79, 92, 92, 100, 100, 105, 105, 121, 121, 132, 132, 138, 138, 140, 140, 161, 161, 167, 167, 183, 183, 206, 206, 222, 222, 253, 253, 267, 267, 294, 294, 326, 326, 362, 362, 373, 373, 413, 413, 427, 427, 454, 454, 471, 471, 494, 494, 564, 564, 585, 585, 789, 789, 828, 828, 965, 965, 1010, 1010], "q = (1/2, 1/2, 1/2)": [96, 96, 96, 96, 105, 105, 105, 105, 116, 116, 116, 116, 123, 123, 123, 123, 167, 167, 167, 167, 190, 190, 190, 190, 253, 253, 253, 253, 324, 324, 324, 324, 350, 350, 350, 350, 390, 390, 390, 390, 432, 432, 432, 432, 501, 501, 501, 501, 551, 551, 551, 551, 820, 820, 820, 820, 984, 984, 984, 984]}, "dispersion_cm-1": {"(ζ, 0, 0)": {"ζ = 0": [0, 0, 0, 82, 86, 88, 94, 95, 114, 114, 115, 122, 124, 127, 131, 139, 145, 152, 155, 159, 167, 170, 179, 182, 214, 225, 242, 260, 266, 271, 282, 311, 325, 335, 342, 356, 371, 374, 395, 400, 423, 433, 439, 463, 473, 488, 495, 507, 533, 564, 565, 586, 733, 793, 826, 830, 895, 990, 1007, 1039], "ζ = 1/4*": [45, 54, 79, 90, 99, 101, 104, 105, 115, 116, 120, 124, 125, 127, 140, 145, 148, 156, 158, 162, 172, 187, 197, 199, 214, 217, 242, 247, 268, 274, 314, 320, 324, 334, 343, 354, 359, 370, 384, 416, 427, 432, 450, 460, 466, 485, 492, 500, 549, 567, 572, 588, 759, 793, 824, 831, 920, 994, 996, 1032], "ζ = 1/2": [79, 79, 92, 92, 100, 100, 105, 105, 121, 121, 132, 132, 138, 138, 140, 140, 161, 161, 167, 167, 183, 183, 206, 206, 222, 222, 253, 253, 267, 267, 294, 294, 326, 326, 362, 362, 373, 373, 413, 413, 427, 427, 454, 454, 471, 471, 494, 494, 564, 564, 585, 585, 789, 789, 828, 828, 965, 965, 1010, 1010]}, "(0, ζ, 0)": {"ζ = 0": [0, 0, 0, 73, 86, 94, 94, 95, 114, 114, 115, 117, 124, 127, 131, 139, 146, 152, 155, 156, 167, 175, 179, 182, 214, 225, 237, 260, 260, 266, 271, 300, 328, 335, 342, 356, 371, 372, 395, 400, 423, 433, 449, 461, 473, 490, 506, 525, 533, 560, 565, 721, 733, 772, 801, 826, 830, 990, 1032, 1039], "ζ = 1/4*": [45, 54, 87, 87, 96, 104, 111, 111, 114, 114, 118, 122, 122, 128, 130, 145, 146, 154, 162, 165, 169, 188, 195, 197, 204, 218, 238, 245, 275, 282, 290, 293, 323, 338, 348, 348, 354, 391, 395, 413, 417, 432, 451, 457, 483, 488, 509, 512, 547, 563, 593, 716, 741, 770, 803, 828, 829, 983, 1031, 1043], "ζ = 1/2": [72, 86, 96, 97, 99, 102, 114, 114, 115, 117, 127, 132, 132, 133, 133, 152, 152, 165, 170, 172, 177, 189, 199, 202, 224, 225, 235, 238, 259, 274, 297, 300, 320, 326, 347, 354, 358, 402, 405, 415, 419, 435, 457, 459, 470, 493, 505, 506, 556, 567, 626, 711, 747, 769, 803, 824, 830, 976, 1030, 1046]}, "(0, 0, ζ)": {"ζ = 0": [0, 0, 0, 73, 88, 94, 94, 106, 114, 115, 116, 117, 127, 131, 133, 139, 145, 152, 155, 156, 167, 170, 179, 185, 214, 225, 237, 260, 260, 266, 272, 282, 311, 328, 342, 344, 356, 374, 380, 400, 412, 423, 461, 473, 479, 488, 495, 506, 540, 560, 565, 586, 748, 772, 793, 826, 944, 990, 1007, 1039], "ζ = 1/4*": [35, 35, 48, 83, 84, 92, 105, 108, 113, 117, 118, 121, 127, 132, 132, 136, 144, 150, 159, 161, 165, 169, 180, 183, 208, 217, 243, 263, 266, 266, 269, 285, 318, 319, 331, 335, 344, 372, 373, 391, 429, 441, 458, 477, 482, 483, 492, 502, 544, 557, 569, 584, 751, 769, 805, 826, 952, 985, 1011, 1036], "ζ = 1/2": [62, 62, 63, 63, 89, 89, 108, 108, 117, 117, 124, 124, 126, 126, 138, 138, 143, 143, 162, 162, 177, 177, 190, 190, 191, 191, 259, 259, 266, 266, 282, 282, 300, 300, 336, 336, 353, 353, 377, 377, 449, 449, 466, 466, 486, 486, 492, 492, 551, 551, 577, 577, 760, 760, 821, 821, 970, 970, 1024, 1024]}}, "density_of_states": {"bin_width_cm-1": 100, "percent_of_modes": [8, 31, 12, 14, 13, 8, 1, 3, 5, 3, 3]}, "mean_frequency_cm-1": 356, "mean_frequency_by_element_cm-1": {"Sr": 133, "W": 188, "O": 393, "N": 533}, "debye_temperature_of_the_mean_frequency_K": 683, "widest_gap_cm-1": 12, "branch_groups": [{"branches": 52, "range_cm-1": [0, 721], "kinetic_energy_percent": {"N": 32, "Sr": 23, "W": 22, "O": 22}}, {"branches": 8, "range_cm-1": [733, 1046], "kinetic_energy_percent": {"N": 92}}], "zero_point_energy_meV_per_atom": 66.2, "vibrational_free_energy_meV_per_atom": {"50 K": 66, "100 K": 64, "200 K": 53, "298 K": 34, "600 K": -59, "1000 K": -238}, "vibrational_entropy_J_per_K_mol_atoms": {"50 K": 1.6, "100 K": 6.1, "200 K": 14.8, "298 K": 21.8, "600 K": 36.6, "1000 K": 48.7}, "isochoric_heat_capacity_J_per_K_mol_atoms": {"50 K": 3.9, "100 K": 9.3, "200 K": 15.8, "298 K": 19.1, "600 K": 22.9, "1000 K": 24.2}, "isochoric_specific_heat_at_298_K_J_per_g_K": 0.303, "mean_on_site_force_constant_N_per_m": {"Sr": 103, "W": 604, "O": 173, "N": 293}, "rms_displacement_along_one_axis_at_298_K_Å": {"Sr": 0.081, "W": 0.055, "O": 0.088, "N": 0.081}, "rms_displacement_along_one_axis_at_0_K_Å": {"Sr": 0.04, "W": 0.026, "O": 0.059, "N": 0.056}, "rms_displacement_by_axis_at_298_K_Å": {"Sr": {"a": 0.078, "b": 0.079, "c": 0.086}, "W": {"a": 0.052, "b": 0.053, "c": 0.06}, "O": {"a": 0.086, "b": 0.077, "c": 0.099}, "N": {"a": 0.08, "b": 0.081, "c": 0.082}}}, "ground_state": {"method": "r²SCAN", "program": "dft", "energy_above_hull_meV_per_atom": 6, "magnetic_order": "none"}, "notes_on_the_results": {"notes": ["For the interpolation, each force constant, apart from the dipoles' part, which is summed by Ewald's method, is shared among its pair's periodic images, with weights that fall as the seventh power of their distance, and the shares are then adjusted to meet Born and Huang's conditions of rotational invariance and zero stress. That leaves the modes at the superlattice's own wavevectors as they were calculated.", "The optical frequencies at Γ are without the shift of the longitudinal modes, which takes none above the highest.", "The zone's boundary is listed only where a wave doubles the cell. The softest mode there has 63% of its kinetic energy on W and 27% on Sr, and moves the atoms mostly along a.", "The dispersion's lines are in the reciprocal axes of the conventional cell, and run from Γ up to the wave that doubles the primitive cell. A point with * is interpolated, which is least sure for the lowest branches, and can make a real mode imaginary, or an imaginary one real. At ζ = 0 the longitudinal modes have their shift for that direction.", "The remaining notes are on the crystal's structure and ground state.", "The crystal lies 6 meV per atom above another structure of this formula, one from OQMD in space group P1."]}, "run_times": {"this_property": ["r²SCAN single point (20 atoms, 128 k-points): 54 s on 4 vCPUs (Intel Xeon).", "r²SCAN single point, 135 runs: from 14 s (20 atoms, 128 k-points) to 89 s (40 atoms, 4×4×4 k-mesh) on 16 vCPUs, summing to 1.9 h.", "r²SCAN DFPT permittivity and Born charges with their ground state (20 atoms, 90 k-points, further k-points of its own for the field's response): 1.9 min on 16 vCPUs (Intel Xeon).", "phonopy, phonon spectrum and thermal properties from given force constants (20 atoms): 8 s on 4 vCPUs (Intel Xeon).", "phonopy, phonon spectrum and thermal properties from given force constants (20 atoms): 32 s on 1 vCPU (Intel Xeon).", "phonopy, phonon density of states from given force constants (20 atoms): 8 s on 1 vCPU (Intel Xeon).", "phonopy, phonon dispersion from given force constants (20 atoms): 1 s on 1 vCPU (Intel Xeon).", "Together these used 31 vCPU-hours."]}}